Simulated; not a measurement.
{"formula": "Ba2NH", "space_group": "R-3m", "property": "point defect", "of": {"defect": "P on N's site"}, "method": {"name": "HSE06 supercell at one k-point, with the atoms held where r²SCAN left them after a search in PBEsol, and corrected for its size", "program": "VASP 6.6.1, with our DFT code for the band gap and the permittivities, and pydefect 0.10.1 for the correction"}, "notes": ["Charges from +4 to −2 were calculated, in a supercell of 48 atoms whose images lie 10.8 Å apart. There, at one mean-value k-point, away from Γ, VASP relaxed 26 defect structures with PBEsol, and then, with r²SCAN, the best at each charge that the defect held. A relaxation stops, often at its first step in the second functional, once it is predicted to gain under 4 meV more in the first or 8 meV in the second, and that gain is counted. One that runs out of steps may have up to 50 meV left. The size correction (after Kumagai and Oba) uses a static permittivity of 15 to 105 by axis.", "An electron that might trap itself beside it wasn't sought. Only the nearest neighbours are listed, so longer bonds may be left out.", "The remaining notes are on the crystal's structure and ground state.", "A real form can lie above another if it is made at high pressure or temperature. DFT can also misrank two forms, as r²SCAN puts rutile above anatase, and hcp Co above bcc.", "The gap in r²SCAN is typically 20 to 30% too narrow, by our tests."], "caution": "Some of these results are doubtful; see the notes after them.", "values": {"host_band_gap_eV": 1.98, "stable_charges": null, "transition_levels": [{"charges": "+3/0", "above_valence_band_eV": null, "below_conduction_band_eV": null}]}, "structure": {"cell": {"a": 4.008, "c": 20.714}, "sites": [["Ba", "6c", 0, 0, 0.2609], ["N", "3a", 0, 0, 0], ["H", "3b", 0, 0, 0.5]], "relaxed_in": "r²SCAN", "starting_structure": "a measured one from the Crystallography Open Database"}, "ground_state": {"method": "r²SCAN", "program": "our DFT code", "energy_above_hull_meV_per_atom": 13, "magnetic_order": "none"}, "notes_on_the_results": {"notes": ["VASP then ran HSE06 on five of the defect's structures and on the perfect cell, with the atoms held. Those are the states that were stable in r²SCAN or might become so, and the hybrid hasn't tested any other charge. The valence-band top is the perfect cell's highest level, moved by r²SCAN's step from its k-point to the true top, and the gap of 2.0 eV is HSE06's by our DFT code.", "The study in r²SCAN has these doubts. The closed shell at a charge of +2 came out unstable beside a stable open one, from whose structure it wasn't started. So a lower form or spin of it may have been missed, and its energy and levels aren't settled. That charge may be the lowest in mid-gap, so the energy there isn't settled. The hybrid ran only on its structures, so a level beside a charge of +2 isn't settled here either.", "As the Fermi level rises through the gap, the defect's charge seems to go from +3 to 0. (+3/0) isn't settled, and came out 0.71 eV above the valence-band top and 1.27 eV below the conduction-band bottom. It takes more than one electron at once (negative U), and there the charge +2 lies 0.12 eV higher and +1 lies 0.64 eV higher. No negative state was found to be stable in the gap.", "Counting from the valence-band top, the study from r²SCAN's energies, in the same gap, has (+3/0) at 0.73 eV. Not all of that study's levels are settled.", "At a charge of 0, it has 6 Ba at 3.03 Å, where N had 6 Ba at 2.76 Å. At a charge of +3, with one unpaired electron and 75% of the atoms' spin on one N and one P, it has 1 N at 1.68 Å, where N had 6 Ba at 2.76 Å (of which 6 Ba are now 2.99 to 3.47 Å away), and lies 0.7 Å off the site, and one N atom has moved 1.8 Å towards the defect's site.", "Not every starting structure settled in the search for a distortion that traps a hole at a charge of 0, so a lower state at a charge of +1 may have been missed.", "The remaining notes are on the crystal's structure and ground state.", "The crystal lies 13 meV per atom above another structure of this formula, one from OQMD in space group P-3m1."], "on_the_method": {"known_error": "This sort of defect wasn't checked systematically, but donors' levels deeper than 0.1 eV were 0.3 eV from measured ones on average, and anion vacancies' 0.5 eV."}}, "run_times": {"this_property": ["Our DFT code, r²SCAN single point, 2 runs (4 atoms): 6 s (108 k-points) and 7 s (400 k-points) on 4 vCPUs (AMD EPYC).", "Our DFT code, HSE06 single point with band energies (4 atoms, 196 k-points, bands at 5 k-points): 43 s on 16 vCPUs (AMD EPYC).", "Our DFT code, r²SCAN single point with band energies (4 atoms, 196 k-points, bands at 4 k-points): 6 s on 4 vCPUs (AMD EPYC).", "Our DFT code, r²SCAN DFPT Γ-point phonons, permittivity and Born charges with their ground state (4 atoms, 196 k-points, further k-points of its own for the field's response): 27 s on 4 vCPUs (AMD EPYC).", "Our DFT code, r²SCAN DFPT Γ-point phonons with their ground state (4 atoms, 784 k-points): 12 s on 16 vCPUs (AMD EPYC).", "pydefect, finite-size charge corrections, 31 runs: 2 to 4 s each on 4 vCPUs (AMD EPYC), summing to 69 s.", "Its runs, timed or not, include those on the perfect crystal, and the semilocal search for the defect's structures."]}}